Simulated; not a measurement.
{"film": "amorphous In–Si oxide (In:Si = 14:1)", "defect": "one H in an oxygen vacancy", "series": "Single H atoms in oxygen vacancies in amorphous In–Si oxide (In:Si = 14:1), from site to site", "method": "Plane-wave PAW DFT in our DFT code, at the one k-point (¼, ¼, ¼) and at the film's own fixed lattice. r²SCAN found the structures, with the middle of a smooth cutoff at 330 eV in the searches and then at 540 eV. HSE06, DD-PBE0 and HISS are single points at those structures, at 510 eV. DD-PBE0 has 1/ε∞ = 0.252 of exact exchange, by the film's calculated ε∞, and HISS is a double range-separated hybrid. An even number of electrons was relaxed without spin, and then tested for a lower magnetic state in r²SCAN, but in the hybrids only at saddles with a narrow gap. \"HSE06, relaxed\" is no single point, but has each structure converged again in HSE06. At each charge DFT relaxed starting structures about the site, and for a full shell that stayed there a learned potential proposed more. The lowest form at the site was taken, which needn't be the lowest in the cell. Where hops were searched, it then settled, step by step, into any lower minimum that it reaches with its electrons kept, either over less than 0.2 eV or, if that minimum is no hop away, by a way no higher than its lowest hop. Values are for the settled form unless they say otherwise. Only forms with the H on metal were searched, and a hydroxyl beside trapped electrons may lie lower, as one did by 1.1 eV in r²SCAN in a cell of amorphous SnO₂. Further electrons count as the defect's if a metal within 4.2 Å of the H has a good share of them, so their trap may be a new bond beside it. Some starts at −1 moved metals, an O or the H by 1 to 3 Å to make room for one, and how fast such a form arises is unknown. The learned potential followed up only the first round of those starts, and only where that gave a new or lower form. A formation energy has the Fermi level at the conduction edge, counts O from ½O₂ and H from ½H₂ at rest, and has Kumagai and Oba's correction for a charge's images. A level (q/q′) is the Fermi level at which those charges tie. Levels are counted from the same method's conduction edge in the perfect cell, with its atoms at rest, so a negative one is in the gap and a positive one in the band. That edge is at Γ, from a 2×2×2 mesh. Electrons that spread over more than a quarter of the atoms are the band's, and give no value. Atoms' shares and charges, lengths and harmonic wavenumbers are r²SCAN's. A free energy adds the ideal gas and three modes for each atom that comes or goes, and no other change in the film's vibrations or edges. To see whether the glass itself had relaxed, each full shell's form was undone, with any missing O put back in the best of up to 25 holes. A form one hop away wasn't, and may include such a gain. It's the end of one of the lowest few hops, and others may end lower. A metal counts as bonded to O and to H within 2.65 and 2.45 Å for In and 2.15 and 1.95 Å for Si. A bond to O is broken or made if it passes that by 0.15 Å on both sides. Coordinates are in Å from the O, the vacant site, the H or the middle of two H.", "film's_making": "The film is modelled by 6 cubic and periodic cells of 152 atoms, with no surface and no hydrogen of their own. They're fully oxidised (In at +3, Si at +4), so no cation dopes them, and they have no carriers. A learned potential cooled each from a melt, at 30 K/ps from 1,900 to 700 K, at no pressure. Its cations began mixed at random, and cells so small can't show whether they would separate. 1 more of this film's cells was dropped for beginning to crystallise. r²SCAN relaxed the cells to zero pressure, though a cube keeps a shear stress, mostly of 1 to 2 GPa, and aged them: it put a vacancy (neutral, and +2) or a proton at each O, or a hydride beside each metal atom, relaxed, undid that and relaxed again, and kept forms that were over 0.04 eV lower with no O–O or metal–metal bond. A wider search can still find lower ones. A sputtered or ALD film isn't made so, and its structure may differ.", "known_errors": "A random sample of defects was repeated, across some tens of amorphous oxides of In or Sn with various other cations. At the same structures, 34 r²SCAN levels differed in VASP by 0.03 eV, and 70 formation energies by 0.05 (root mean squares; 2 and 4% of the gap). From each method's conduction edge, 136 levels lay on average 0.53 eV higher in r²SCAN than in the RPA with G₀W₀'s edge, and 0.38 higher in HSE06 (20 and 14% of G₀W₀'s gap). DD-PBE0's and HISS's differed from the RPA's by 2 and 4% of it (root mean squares), though their gaps are 19 and 23% wider. None of those was a one-electron level, or that of a hydroxyl's own search. The following tests are of the same methods in amorphous In–Ga–Zn oxides, and not in this film. At 34 sites r²SCAN's search was repeated with twice the effort and another seed. Of their 60 forms, 49 kept their energy within 0.05 eV. Seven came out lower, by up to 0.4 eV (about 30% of r²SCAN's gap), and four higher, by up to 0.75. Forms in five compositions were relaxed again in cells eight times as large, in r²SCAN at the lower cutoff and with no new search. Some bare vacancies then gave their electrons to the band, and fell by 0.4 to 1.5 eV (30% of r²SCAN's gap or more), so the small cell can hold forms that a film wouldn't. They were all three neutral ones whose filled level lay within 0.3 eV of the conduction edge, three of 13 from there to 0.7, and seven of nine at +1 within 0.6, but none of 13 deeper forms. With electrons kept at the defect, 39 levels moved by 0.05 eV (root mean square; 4% of that gap), and 81 formation energies by 0.06, but 20 others, in which more than five atoms move over 0.5 Å, by 0.18 (15%). Those tests were made before starts that rearrange the film were added at −1. With about twice the starts, that form's energy then stayed within 0.05 eV at 11 of 16 sites, fell at two, by up to 0.7 eV (about half of r²SCAN's gap), and rose at three, by up to 0.5. In cells eight times as large, 20 forms with two electrons trapped beside one H were relaxed again too. Five of the nine whose filled level lay over r²SCAN's conduction edge or within 0.3 eV of it gave them to the band, but none of 11 deeper ones. With their electrons kept, their levels moved by 0.05 eV (root mean square; 3% of r²SCAN's gap).", "lab_check": "Nothing that this method gives for defects in this film has been checked against measurements. Against six measured amorphous oxides with Sn or Mg, HSE06's gaps were on average 31% too narrow, and HISS's and DD-PBE0's 12 and 15% off (root mean squares). What follows is of the same method in oxides of In, Ga and Zn alone. We found no measured thermodynamic level or formation energy of this defect in an amorphous film, so those and their trends with composition are unchecked. In crystalline ZnO, r²SCAN makes H on an O site a shallow donor, as is observed. Five of hydrogen's harmonic wavenumbers in crystalline ZnO and In₂O₃ were 5.3% from measured ones in r²SCAN (root mean square, with the stretches' anharmonicity taken out), which just misses our bar of 5%. This defect's two were 8% low and 5% high. HSE06's gap of amorphous InGaZnO₄ is 21% under measured ones, and DD-PBE0's and HISS's are 8 to 9% over.", "cell": {"atoms": "In56 Si4 O92", "side_Å": 12.58, "film's_density_g/cm³": 6.66}, "site": "cell 4, site 97 (In4), an O that was chosen at random, apart from its cell's others", "that_O_in_the_perfect_film": {"its_metals_(and_how_many_O_each_has)": "In at 2.07 Å (5 O), In at 2.09 Å (6 O), In at 2.20 Å (6 O), In at 2.46 Å (6 O)", "Bader_charge_e": -1.29, "electron's_potential_energy_over_the_mean_at_O_eV": 0.5, "atoms_within_3.5_Å_xyz": "O 0.00 0.00 0.00; In 0.29 -1.02 -1.78; In -0.13 1.89 0.88; In 1.00 -1.27 1.50; In -2.27 -0.90 0.28; O -2.20 1.23 0.86; O 1.60 -2.11 -0.38; O 0.64 0.58 2.55; O -1.87 -0.90 -1.78; O -0.98 -2.28 1.25; O 2.20 1.79 0.20; O 2.30 0.10 -2.17; In 1.50 2.25 -1.89; O 0.03 3.36 -0.79"}, "cell's_gap_eV": {"r²SCAN": 1.28, "HSE06": 2.23, "DD-PBE0": 2.94, "HISS": 3.17, "HSE06, relaxed": 2.29}, "calculated_static_permittivity_in_the_correction": 15.2, "charges": [{"charge": "+1", "starting_structures": "28", "hydrogen_is": "H on metal", "hydrogen": [{"nearest_O_Å": 2.553, "its_metals": "In at 1.89 Å (4 O), In at 1.96 Å (5 O)", "Bader_charge_e": -0.47}], "from_the_chosen_site_Å": 0.83, "film's_change": {"furthest_move": "O by 0.32 Å"}, "atoms_within_3.5_Å_xyz": "H 0.00 0.00 0.00; In 0.16 -1.43 -1.22; In -0.26 1.34 1.40; O 2.09 1.23 0.80; In 1.37 1.71 -1.33; O -1.96 -1.38 -1.08; O -2.26 0.56 1.42; O 2.20 -0.44 -1.58; O -0.08 2.82 -0.20; O 0.17 0.78 -2.75; O 0.49 -0.09 2.83; O 1.35 -2.56 0.21; In 1.00 -2.01 2.20; In -2.59 -1.54 0.90; O -1.08 -2.72 1.82", "H's_wavenumbers_cm⁻¹": [1547, 785, 564], "formation_energy_eV": {"r²SCAN": 1.98, "HSE06": 1.95, "DD-PBE0": 2.27, "HISS": 2.62, "HSE06, relaxed": 1.97}, "of_which_the_images'_correction_in_r²SCAN_eV": 0.1, "to_add_for_a_free_energy_eV": {"for its H, against 0.05 bar of H₂": {"100 °C": 0.29, "250 °C": 0.41}, "note": "Those two gases can't be in equilibrium together. In H₂, water sets a far lower potential for O, which wasn't calculated."}}, {"charge": "0", "starting_structures": "4, of which 4 gave electrons to the conduction band", "no_form": "r²SCAN found none here, and the hybrids weren't tried."}, {"charge": "−1", "starting_structures": "88, of which 76 gave electrons to the conduction band and 1 trapped their charge elsewhere in the film", "hydrogen_is": "H on metal", "hydrogen": [{"nearest_O_Å": 2.655, "its_metals": "In at 1.83 Å (4 O), In at 1.98 Å (5 O)", "Bader_charge_e": -0.46}], "trapped_electrons": {"of_the_highest_filled_level": "In with 4 O has 24% (and gains 0.75 e), In with 5 O has 6% (and gains 0.17 e)", "closest_of_those_metals": "In–In at 3.32 Å, against 3.53 in the perfect film"}, "from_the_chosen_site_Å": 0.66, "film's_change": {"furthest_move": "O by 2.61 Å", "move_over_0.5_Å": "10 O and 3 In", "bonds_broken": "9 In–O", "bonds_made": "12 In–O"}, "atoms_within_3.5_Å_xyz": "H 0.00 0.00 0.00; In 0.29 -1.11 -1.42; In -0.12 1.42 1.37; O -2.09 0.66 1.50; O 2.12 1.34 1.06; O 2.25 -0.13 -1.56; O 1.35 -2.40 0.14; O 0.08 0.67 -2.82; O 0.06 2.91 -0.23; In -2.50 -1.43 0.64; O -2.40 1.28 -1.15; O 0.58 0.03 2.89; In 0.98 -1.88 2.15; In 1.24 2.09 -1.81; O -1.08 -2.59 1.80; In 3.42 -0.36 0.24", "H's_wavenumbers_cm⁻¹": [1562, 649, 570], "trapped_electrons'_Kohn–Sham_level_eV": {"r²SCAN": 0.41, "HSE06": 0.1, "DD-PBE0": -0.52, "HISS": -0.19, "HSE06, relaxed": -0.09}, "formation_energy_eV": {"r²SCAN": 5.76, "HSE06": 5.5, "DD-PBE0": 5.23, "HISS": 5.64, "HSE06, relaxed": 5.44}, "of_which_the_images'_correction_in_r²SCAN_eV": 0.1, "to_add_for_a_free_energy_eV": {"note": "Those two gases can't be in equilibrium together. In H₂, water sets a far lower potential for O, which wasn't calculated."}}], "level_(+1/−1)_from_the_conduction_edge_eV": {"r²SCAN": 1.89, "HSE06": 1.77, "DD-PBE0": 1.48, "HISS": 1.51, "HSE06, relaxed": 1.74}, "stable_charge_at_the_conduction_edge,_before_any_hop": {"r²SCAN": "+1", "HSE06": "+1", "DD-PBE0": "+1", "HISS": "+1", "HSE06, relaxed": "+1"}, "those_methods_agree_on_it": true, "formation_energy_of_this_site's_vacancy_with_no_H,_before_any_settling_elsewhere,_by_charge_eV": {"+2": {"r²SCAN": 1.63, "HSE06": 1.72, "DD-PBE0": 2.35, "HISS": 2.85, "HSE06, relaxed": 1.76}}, "energy_of_filling_it_from_H₂,_for_each_H,_with_electrons_at_the_conduction_edge_eV": {"from charge +2 to +1": {"r²SCAN": 0.35, "HSE06": 0.23, "DD-PBE0": -0.09, "HISS": -0.23, "HSE06, relaxed": 0.21}}, "notes": ["At charge −1, in r²SCAN, HSE06, HISS and relaxed HSE06, the highest filled level lies over the conduction edge or within 0.3 eV of it, so in a larger cell the band may take its electrons.", "At charge −1, a start whose charge was trapped further off, and so doesn't count as this defect's, lay 0.3 eV lower in the search.", "At charge −1, the film doesn't go back once the defect is undone, but in r²SCAN stays 0.07 eV over where it began."], "note_on_the_runs": "A run of rough relaxations has up to four, with the time of all and the steps of the longest.", "run_times": ["rough r²SCAN relaxations of a search, in our DFT code, 52 runs (152 atoms): 59 to 1,988 s each on 4 vCPUs (AMD EPYC, AMD EPYC 9755, Intel Xeon).", "relaxations with a learned potential, and not DFT (152 atoms): 7 s on one shared H100.", "r²SCAN relaxation and single point, in our DFT code, 4 runs (152 atoms): 119 to 409 s each on 8 vCPUs (AMD EPYC, AMD EPYC 9755, Intel Xeon).", "single points in HSE06, DD-PBE0, HISS, with the search for lower states, in our DFT code, 3 runs (152 atoms): 36 to 51 s each on one H100.", "HSE06 relaxation and single point, in our DFT code, 3 runs (152 atoms): 24 to 33 s each on one H100.", "r²SCAN force constants by finite differences, in our DFT code, 3 runs (152 atoms): 288 to 629 s each on 8 vCPUs (AMD EPYC 9755, Intel Xeon).", "the molecule O₂ in each method, in our DFT code (2 atoms): 72 s on one H200.", "the molecule H₂ in each method, in our DFT code (2 atoms): 55 s on one H200.", "single points in r²SCAN, HSE06, DD-PBE0, HISS, with the search for lower states, in our DFT code (152 atoms): 101 s on one H100.", "single points in HSE06, with the search for lower states, in our DFT code (152 atoms): 33 s on one H100."]}